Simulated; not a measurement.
{"formula": "MnAlW2O8", "space_group": "Pc", "property": "electronic permittivity and Born charges", "method": {"name": "HSE06 perturbation theory, with the ions held, on the structure from r²SCAN+U (U = 1.7 eV on Mn and 3 eV on W), in its magnetic order", "program": "dft", "known_error": "In our tests of HSE06 on 15 magnetic insulators, beside four in which it gave no value or didn't finish, the electronic permittivity was typically 6% from the measured one, and no crystal's mean error was much over 10%, except in two compounds of Eu, whose values were 20 and 51% too high, but no tested crystal had a moment on a 4d or 5d metal."}, "notes": ["The indices and the reflectance, at normal incidence, hold well below the gap and above the vibrations, and the polarisability is by Clausius and Mossotti's relation. A single permittivity is a mean over directions, and the single index and the reflectance follow from the mean electronic permittivity. The principal indices are listed lowest first, and the birefringence is their spread.", "Tensors have x along a and y in the plane of a and b, and a Born tensor is that of the atom at its site's listed position, with a row for each direction of the field. An element's sites are numbered in the structure's order.", "The structure's stability wasn't tested in HSE06.", "The values leave out spin–orbit coupling.", "The remaining notes are on the crystal's structure and ground state.", "The gap in r²SCAN+U may be too narrow, but a U on Mo or W can also open a gap in a crystal that is really a metal.", "The magnetic orders were compared without spin–orbit coupling, which is strong on W, and can change which is lowest.", "r²SCAN+U can choose the wrong magnetic order, or give one to a crystal that really has none."], "caution": "The crystal's structure or ground state is in some doubt; see the notes after the results.", "values": {"electronic_permittivity": 5.21, "refractive_index": 2.28, "principal_refractive_indices": [2.209, 2.257, 2.377], "birefringence": 0.168, "reflectance_below_the_gap": 0.153, "electronic_polarisability_Å3_per_formula_unit": 17.9, "electronic_permittivity_tensor": [[5.6, 0, -0.18], [0, 5.09, 0], [-0.18, 0, 4.93]], "born_charges_e": [{"site": "Mn", "mean": 2.73, "tensor": [[2.46, 0.08, 0.02], [-0.12, 2.74, -0.15], [0.1, -0.09, 2.98]]}, {"site": "Al", "mean": 4.02, "tensor": [[3.53, 0.01, -0.18], [0.05, 3.92, -0.17], [-0.16, 0, 4.6]]}, {"site": "W1", "mean": 5.26, "tensor": [[6.1, 0.47, -0.93], [0.36, 5.1, -0.24], [-0.6, -0.24, 4.59]]}, {"site": "W2", "mean": 7.02, "tensor": [[8.35, -0.46, -0.39], [0.19, 6.83, 0.19], [-0.4, 0.37, 5.87]]}, {"site": "O1", "mean": -2.43, "tensor": [[-3.23, -0.83, -0.43], [-0.54, -2.16, 0.56], [-0.63, 0.43, -1.9]]}, {"site": "O2", "mean": -2.26, "tensor": [[-1.62, -0.61, 0.91], [-0.44, -2.57, 1.34], [0.71, 1.29, -2.57]]}, {"site": "O3", "mean": -2.27, "tensor": [[-1.96, 0.39, 0.99], [0.71, -2.27, -1.15], [0.81, -1.07, -2.56]]}, {"site": "O4", "mean": -2.47, "tensor": [[-3.49, 0.86, -0.87], [0.68, -2.0, -0.29], [-0.88, -0.36, -1.91]]}, {"site": "O5", "mean": -2.51, "tensor": [[-2.99, -1.2, -0.26], [-0.73, -2.64, 0.83], [-0.34, 0.88, -1.89]]}, {"site": "O6", "mean": -2.34, "tensor": [[-2.0, -0.31, 0.84], [-0.97, -2.38, 1.5], [1.01, 1.08, -2.63]]}, {"site": "O7", "mean": -2.43, "tensor": [[-1.98, 0.64, 0.94], [0.62, -2.76, -1.45], [0.79, -1.34, -2.54]]}, {"site": "O8", "mean": -2.33, "tensor": [[-3.16, 0.55, -0.65], [0.44, -1.81, -0.25], [-0.4, -0.49, -2.03]]}]}, "structure": {"cell": {"a": 5.025, "b": 5.576, "c": 10.366, "beta": 117.93}, "sites": [["Mn", "2a", 0, 0.154, 0], ["Al", "2a", 0.4984, 0.1654, 0.5011], ["W", "2a", 0.2422, 0.3247, 0.7468], ["W", "2a", 0.7425, 0.3337, 0.2504], ["O", "2a", 0.18, 0.3817, 0.3576], ["O", "2a", 0.2572, 0.1042, 0.8785], ["O", "2a", 0.2841, 0.1396, 0.6025], ["O", "2a", 0.325, 0.39, 0.1391], ["O", "2a", 0.6905, 0.3798, 0.8511], ["O", "2a", 0.7023, 0.1459, 0.3844], ["O", "2a", 0.7521, 0.1069, 0.1235], ["O", "2a", 0.7977, 0.3865, 0.6263]], "relaxed_in": "r²SCAN+U (U = 1.7 eV on Mn and 3 eV on W)", "starting_structure": "a calculated one from the Materials Project"}, "ground_state": {"method": "r²SCAN+U", "program": "dft", "energy_above_hull_meV_per_atom": 66, "magnetic_order": "antiferromagnetic"}, "notes_on_the_results": {"notes": ["The remaining notes are on the crystal's structure and ground state.", "The ground state's band edges weren't searched for again with spin–orbit coupling, so its gap with that may be too wide."]}, "run_times": {"this_property": ["HSE06 single point (48 atoms, 12 k-points, spin-polarised): 6.4 min on 16 vCPUs (AMD EPYC).", "HSE06 DFPT permittivity and Born charges with their ground state (48 atoms, 12 k-points, further k-points of its own for the field's response, spin-polarised): 21 min on 32 vCPUs (Intel Xeon).", "Together these used 13 vCPU-hours."]}}